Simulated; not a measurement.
{"formula": "BaZn2GaSn", "space_group": "I4mm", "property": "orbital make-up of the electronic states", "method": {"name": "r²SCAN, with Löwdin's projections of the states", "program": "our DFT code", "known_error": "In our tests on 61 crystals, our DFT code and VASP agreed within 0.05 eV on a centre and 1 point on a share nine times in ten, but another choice of orbitals often changes a share by 10 to 60% of itself, and typically moves a centre by 0.1 eV, or by 0.3 for an early metal's d and 0.7 for a metal's p."}, "notes": ["Our DFT code projects the states on free atoms' orbitals, made orthogonal by Löwdin's method, and our own script averages over energy, so counts and shares are approximate.", "A shell's centre is the mean energy of the middle 80% of its filled states, over all its element's atoms, and its marks are the means around their 10% and 90% points. Its count includes its share of the bonds, so a formally empty shell has one too.", "In our tests against measurement (in arXiv:1505.05245 and arXiv:2007.11150), r²SCAN put the d states of Zn and Cd 1.6 to 3.2 eV too high.", "Energies are from the Fermi level, and states are counted down to −17 eV. A shell may have gaps between its marks, so its centre is a mean and needn't be a level. Weight in a distant band can pull a mark far out, and the centre too.", "Densities of states are of both spins, and are converged to about 5%, except beside narrow peaks and in dips. Those at the Fermi level are averaged over about 0.1 eV, so beside a steep edge they take in its tail.", "The rest of the states lies in shells that aren't named, such as most elements' outer s, or in no orbital, as between the atoms. Most metals' empty p shells aren't projected on, so their neighbours' counts and shares take in part of that weight.", "The empty d shell of Ba is projected on for the shares, and not for the counts.", "The d shell of Ba is wide enough to take in part of the neighbours' states, so its weight at the Fermi level can be too high.", "These states are calculated without spin–orbit coupling, which would split Ba 5p and Sn 5p."], "structure": {"cell": {"a": 4.603, "c": 11.23}, "sites": [["Ba", "2a", 0, 0, 0], ["Zn", "4b", 0, 0.5, 0.2341], ["Ga", "2a", 0, 0, 0.6216], ["Sn", "2a", 0, 0, 0.3714]], "relaxed_in": "r²SCAN", "starting_structure": "a calculated one from the Open Quantum Materials Database"}, "values": {"filled_shells": {"Ba 5p": {"electrons_per_atom": 6.0, "centre_eV": -13.51, "lower_mark_eV": -13.7, "upper_mark_eV": -12.7}, "Zn 3d": {"electrons_per_atom": 10.0, "centre_eV": -7.37, "lower_mark_eV": -7.7, "upper_mark_eV": -7.1}, "Ga 4s": {"electrons_per_atom": 1.5, "centre_eV": -6.19, "lower_mark_eV": -8.5, "upper_mark_eV": -2.3}, "Ga 4p": {"electrons_per_atom": 3.1, "centre_eV": -2.36, "lower_mark_eV": -6.9, "upper_mark_eV": -0.5}, "Sn 5s": {"electrons_per_atom": 1.6, "centre_eV": -7.34, "lower_mark_eV": -9.0, "upper_mark_eV": -2.9}, "Sn 5p": {"electrons_per_atom": 3.8, "centre_eV": -2.31, "lower_mark_eV": -6.1, "upper_mark_eV": -0.6}}, "states_at_the_fermi_level_per_eV_per_atom": 0.33, "mean_states_per_eV_per_atom_in_ranges_from_the_fermi_level": {"−1.5 to 0 eV": 0.52, "−0.3 to 0 eV": 0.38, "0 to 0.3 eV": 0.27, "0 to 1.5 eV": 0.27}, "shares_at_the_fermi_level_percent": {"Sn 5p": 29, "Ga 4p": 28, "Ba 5d": 22, "Ga 4s": 2, "Sn 5s": 2, "Zn 3d": 1, "the rest": 15}, "states_at_the_fermi_level_per_eV_per_atom_of_its_element": {"Ba 5d": 0.37, "Zn 3d": 0.012, "Ga 4s": 0.037, "Ga 4p": 0.47, "Sn 5s": 0.026, "Sn 5p": 0.48}}, "ground_state": {"method": "r²SCAN", "program": "our DFT code", "energy_above_hull_meV_per_atom": 26, "magnetic_order": "none"}, "notes_on_the_results": {"notes": ["Within 1.5 eV of the Fermi level the density of states, per eV and atom and averaged over about 0.1 eV, is highest (0.77) at −1.35 eV. It stays above half of that from −1.68 to −0.48 eV, which reaches beyond those 1.5 eV. Within 1.5 eV of the Fermi level it is lowest (0.17) at +0.95 eV."]}, "run_times": {"this_property": ["Our DFT code, r²SCAN single point with density of states, 2 runs (5 atoms, 8×8×8 k-mesh, 16×16×16 k-mesh for the density of states): 68 to 70 s each on 4 vCPUs (AMD EPYC).", "Of these, the runs added for the analysis of the shells (methods run: r²SCAN) used 4.7 vCPU-minutes.", "Of these, the runs added for the analysis of the Fermi level (methods run: r²SCAN) used 4.5 vCPU-minutes.", "A calculation may also rest on runs that weren't added for it."]}}